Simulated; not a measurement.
{"formula": "Sr2(NO3)(OH)3", "space_group": "P-62m", "property": "point defect", "of": {"defect": "Cl on O's site", "site_is_one_of": [["O", "3f", 0.8102, 0, 0], ["O", "3g", 0.4543, 0, 0.5]]}, "method": {"name": "r²SCAN supercell at one k-point, searched from several starting structures in PBEsol, corrected for its size, and set against HSE06's band edges", "program": "VASP 6.6.1, with our DFT code for the band edges and the permittivity, and pydefect 0.10.1 for the correction"}, "notes": ["Charges from +1 to −1 were calculated, in a supercell of 72 atoms whose images lie 9.7 Å apart. There, at one mean-value k-point, away from Γ, VASP relaxed 13 defect structures with PBEsol, and then, with r²SCAN, the best at each charge that the defect held. A relaxation stops, often at its first step in the second functional, once it is predicted to gain under 4 meV more in the first or 8 meV in the second, and that gain is counted. One that runs out of steps may have up to 50 meV left. The size correction (after Kumagai and Oba) uses a static permittivity of 7.8 to 8.8 by axis.", "Only the nearest neighbours are listed, so longer bonds may be left out.", "The remaining notes are on the crystal's structure and ground state.", "The gap in r²SCAN is typically 20 to 30% too narrow, by our tests."], "caution": "Some of these results are doubtful; see the notes after them.", "structure": {"cell": {"a": 6.596, "c": 3.555}, "sites": [["Sr", "2c", "1/3", "2/3", 0], ["N", "1a", 0, 0, 0], ["H", "3g", 0.3082, 0, 0.5], ["O", "3f", 0.8102, 0, 0], ["O", "3g", 0.4543, 0, 0.5]], "relaxed_in": "r²SCAN", "starting_structure": "a measured one from the Crystallography Open Database"}, "values": {"stable_charges": null, "transition_levels": null, "formation_energy_with_fermi_level_at_valence_band_top_eV": null, "formation_energy_with_fermi_level_in_mid_gap_eV": null}, "ground_state": {"method": "r²SCAN", "program": "our DFT code", "energy_above_hull_meV_per_atom": 0, "magnetic_order": "none"}, "notes_on_the_results": {"notes": ["The band edges are HSE06's, by our DFT code, 4.7 eV apart. Aligned by the mean electrostatic potential, HSE06's valence-band top lies 0.85 eV below r²SCAN's, and its conduction-band bottom 0.59 eV above r²SCAN's, whose gap is 3.30 eV with the supercell's settings. Unless it is said below, a deep level stays put while those edges move, so its depth changes by that edge's shift.", "The defect's levels aren't settled, since at a charge of −1 a run didn't finish or didn't settle.", "The study goes on without counting those runs of the defect, so none of the numbers below is settled. As the Fermi level rises through the gap, the defect's charge goes from +1 to 0, then −1. (+1/0) isn't settled: it comes out 1.49 eV above the valence-band top and 3.25 eV below the conduction-band bottom, but would move towards the trapped hole's level by as much as that one is too deep. The crossing (+1/−1) doesn't depend on that, and lies 2.12 eV above the valence-band top. (0/−1) lies 2.74 eV above the valence-band top and 2.00 eV below the conduction-band bottom: its hole traps itself on and around one N (one with 2 O neighbours). That comes from the closed shell's own orbital, counted from the band edge, which avoids the self-interaction that spreads such a carrier. This level moves with that edge, so HSE06's shift is no part of its depth. In our tests a carrier that spreads this far over its neighbours came out 0.2 to 0.3 eV too deep in a cell of the usual size.", "At a charge of +1, it has 1 N at 1.83 Å and 1 O at 2.20 Å, where O had 1 N at 1.25 Å, and lies 0.7 Å off the site. At a charge of −1, it has 2 H at 1.98 Å and 1 N at 2.69 Å, where O had 1 N at 1.25 Å, and lies 1.4 Å off the site, and one O atom has moved 1.0 Å away from the defect's site. At a charge of 0 the defect has the trapped hole. 35% of its orbital is on one N, with 42% in all on two O and 17% on one Cl nearby. The N's 2 bonds to O, of 1.27 Å, shorten by 0.03 Å. The angle between those two bonds opens from 115° to 125°.", "Formation energy, not settled: 3.14 eV with the Fermi level in mid-gap (1.65 eV at the valence-band top and 1.14 eV at the conduction-band bottom), with chemical potentials, counted from the elements at 0 K, of −1.80 eV for Cl and −0.61 eV for O, in equilibrium with N₂ gas at 1000 K and 1 bar, solid Sr(OH)₂ from the Materials Project, solid SrO from the Materials Project and solid Sr(OH)Cl from the Materials Project. By these energies the crystal can't form from H₂, N₂ and O₂ at 1000 K and 1 bar (−0.71 eV for H, −1.03 eV for N and −1.10 eV for O), so the growth that needs the least of those gases is taken, whether or not it is the best.", "At a charge of 0 the defect can capture an electron from the conduction-band bottom, which frees 2.00 eV. Its luminescence isn't settled, since its levels aren't, so these numbers are only for information. The atoms then move, by 4.2 amu^½ Å in mass-weighted distance, and give 1.53 eV to phonons, so the emission peaks at 0.47 eV. Of that relaxation, 0.50 eV is the correction for the cell's size, mostly for the ions' polarisation beyond it. The motion and its forces are only those within the cell. By the forces that set off that motion, the phonons' mean energy is 101 meV, and so the Huang–Rhys factor is 15. That makes the band 0.93 eV wide at half its height in the cold, and 0.94 eV at 300 K. The two states' parabolas cross 0.04 eV up, which is the classical barrier to capture without light. Any error in HSE06's gap passes into these energies.", "At a charge of −1 at least one starting structure didn't settle, or rearranged the whole cell, and is left out. It didn't settle on every site, so a lower one may have been missed."], "on_the_method": {"known_error": "Twenty donors' levels were 0.15 eV from measured ones on average, but the seven deeper than 0.1 eV were 0.4 off and the worst 1.4; formation energies were 0.5 eV off for Schottky and Frenkel pairs, nearly all in halides, and a like calculation of neutral oxygen vacancies was 0.8 eV off."}}, "run_times": {"this_property": ["Our DFT code, r²SCAN single point (12 atoms, 112 k-points): 6 s on 4 vCPUs (AMD EPYC).", "Our DFT code, HSE06 single point with band energies (12 atoms, 54 k-points, bands at 2 k-points): 23 s on 16 vCPUs (AMD EPYC).", "Our DFT code, r²SCAN single point with band energies (12 atoms, 200 k-points, bands at 4 k-points): 7 s on 4 vCPUs (AMD EPYC).", "Our DFT code, r²SCAN DFPT Γ-point phonons, permittivity and Born charges with their ground state (12 atoms, 112 k-points, further k-points of its own for the field's response): 17 s on 16 vCPUs (AMD EPYC).", "pydefect, finite-size charge corrections, 16 runs: 2 to 4 s each on 4 vCPUs, summing to 44 s.", "Its runs, timed or not, include those on the perfect crystal, and any on an element, but not those behind its hull of competing phases."]}}